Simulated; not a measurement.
{"formula": "FeRuAl2", "space_group": "P2/m", "property": "Mössbauer parameters", "of": {"nucleus": "99Ru"}, "method": {"name": "r²SCAN", "program": "dft", "known_error": "In our tests its isomer shifts missed 11 measured ones by 0.06 mm/s on average, of a range of 1.9."}, "notes": ["The parameters are for atoms at rest. Velocities are for the γ ray of 89.4 keV. The coupling is eQVzz, for the excited level's tabulated quadrupole moment Q of +231 mb (Stone, IAEA, INDC(NDS)-0833, 2021).", "The hyperfine field rests on the calculated magnetic order, leaves out its orbital and dipolar parts, which can be as large, and isn't given as a value. In our tests on two oxides, with parallel spins, it was 0.9 and 2.9 times the measured one.", "The isomer shift is against Ru metal, from the density at the nucleus by a straight line that is fitted to the measured shifts of 11 sites. Four of those are complex ions, which we calculated in salts of our own choice. We haven't compared this nucleus's calculated couplings with measured ones.", "The gradients are those of the magnetic state, whose order, uneven filling of the orbitals or slight distortion can give a site a gradient or an asymmetry that the structure's symmetry forbids.", "The remaining notes are on the crystal's structure and ground state.", "r²SCAN puts the magnetic metals Cr, Fe and Co too low in energy beside many of their compounds, so one that has been made can seem unstable, most of all where that element is among its competing phases.", "r²SCAN can give a metal moments that are too large, or that the real one lacks, and can choose the wrong order."], "caution": "The crystal's structure or ground state is in some doubt; see the notes after the results.", "values": {"sites": {"Ru": {"isomer_shift_mm_per_s": -0.4, "quadrupole_coupling_mm_per_s": 0.11, "Vzz_1e21_V_per_m2": 1.47, "asymmetry": 0.4, "Vzz_axis": "at 63° to its shortest bond (to Al)", "contact_hyperfine_field_T": null}}}, "structure": {"cell": {"a": 4.127, "b": 3.02, "c": 8.382, "beta": 93.89}, "sites": [["Fe", "2m", 0.2118, 0, 0.1141], ["Ru", "2m", 0.2707, 0, 0.6336], ["Al", "2n", 0.2315, 0.5, 0.3812], ["Al", "2n", 0.2805, 0.5, 0.8701]], "relaxed_in": "r²SCAN", "starting_structure": "a calculated one from the Alexandria database"}, "ground_state": {"method": "r²SCAN", "program": "dft", "energy_above_hull_meV_per_atom": 80, "magnetic_order": "antiferromagnetic"}, "notes_on_the_results": {"notes": ["At Ru the calculation gives a contact hyperfine field of size 0.4 T.", "By Löwdin's projections, Ru's d orbitals hold 7.70 electrons, and dxy + dx²−y² − (dxz + dyz)/2 − dz² is −0.01, with z along the axis of Vzz. These counts move charge from anions to cations, so they compare only between sites with like neighbours, and to about 0.03 electron. A positive imbalance makes Vzz more positive, but uneven p orbitals, which aren't counted, often outweigh it.", "The remaining notes are on the crystal's structure and ground state.", "The crystal's relaxation began in space group Pmma with 8 atoms in the primitive cell, and didn't keep that symmetry.", "Against the structure on which the magnetic orders were first compared, the lowest one's relaxation strains the crystal by up to 5.0% and shifts atoms by up to 0.17 Å."]}, "run_times": {"this_property": ["r²SCAN single point with electric field gradients, 2 runs (16 atoms, spin-polarised): 77 s (384 k-points) and 3.2 min (896 k-points) on 16 vCPUs (Intel Xeon).", "r²SCAN single point (16 atoms, 384 k-points, spin-polarised): 76 s on 16 vCPUs (AMD EPYC).", "Together these used 91 vCPU-minutes."]}}